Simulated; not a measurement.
{"material": "amorphous Zr₂Al₂O₇", "defect": "Nb in place of Al", "method": "These results are calculated by density functional theory, in the hybrid HSE06 unless a key names another functional. The film is modelled by 6 periodic cells, with no surface, which were chosen from 8 for a low energy and a wide gap. First the learned potential PET-MAD-S 1.6 quenched them from the melt at about 60 K/ps, with springs to keep hot anions from pairing. r²SCAN then aged each by keeping whichever of over 100 local disturbances lowered it, and r²SCAN+rVV10 relaxed it to zero stress. Plain r²SCAN then relaxed its atoms once more. Each site is a random Al atom of a cell. The film only relaxes about the defect, and isn't melted or annealed with it, so an impurity that was there during growth may be bonded otherwise. Our plane-wave PAW DFT code relaxed each charge at fixed volume and spin, first in r²SCAN (500 eV) from distorted starts and from the neighbouring charges' structures, and then in HSE06 (450 eV) from the best of those, at Γ. Spin–orbit coupling and zero-point motion are left out. Charged cells have Kumagai and Oba's correction, and vertical levels that of Gake et al., both in our own code, with the film's dielectric constants from perturbation theory in r²SCAN, at Γ in one to three of its cells.", "known_error": "In our tests, mostly on vacancies, H and main-group guests in oxides and nitrides, a site's thermodynamic level in HSE06 moved by 0.05 eV in VASP at the same structures (root mean square), by 0.2 in a cell four times as large, and by 0.2 with 60% more starts, which moved a mean of six sites by 0.1. Most hardly moved, and a few by 1 eV or more. Those starts moved HSE06's vertical levels by 0.4 eV, and formation energies in both HSE06 and r²SCAN by 0.2, apart from two sites in Si₃N₄. Where we compared them, HSE06's gaps of such cells lay from about 1.5 eV under measured ones (SiO₂ and AlN) to about 1 over (Nb₂O₅), so whether a level near an edge is in a real film's gap isn't settled.", "check_against_measurements": "In HSE06, eleven vertical levels in amorphous oxides were 0.9 eV from measured absorption, photoemission and detrapping energies (root mean square), which misses our bar of 0.6, though an absorption also has the attraction that these leave out. The error in a change was 1.2 eV, against 2.1 for predicting none. HSE06's thermodynamic levels in two silicate glasses failed against redox potentials in melts: under 80% of pairs were in order, and changes were worse than predicting none. A melt compensates each charge and these cells don't, and the errors follow the defect's charge, by about 1 eV for each unit.", "definitions": "A level is the Fermi level at which two relaxed charges are equal in energy, whatever barrier lies between them. A vertical level keeps the atoms of its first charge, and has no attraction between electron and hole. Each method's edges are its own highest filled and lowest empty levels of the same cell with nothing added. They can be tail states, and they and the film's own traps can lie on the miscoordinated atoms that a fast quench leaves. U is the level at which a charge gains an electron less that at which it loses one. It is given only at sites where every carrier is on or beside the defect, and the spin on the Nb changes in both steps with no bond between anions made or broken, so its mean needn't be the difference of the mean levels. A carrier counts as spread if under about half of it lies in a sphere of 15 atoms' volume. So small a cell can't hold a shallow, hydrogen-like state. A state with no unpaired electron is spin-restricted. Each method has its own state of each charge, which is the lowest that it found, except that one with a spread carrier has to be 0.7 eV lower to count, and one with a carrier trapped elsewhere 0.5 eV. Charges that weren't tried can be lower, as the film itself can trap further carriers. A bond is any contact within 0.45 Å of the covalent radii's sum that no third atom bridges at over 80°. Formation energies have the Fermi level at the method's own valence edge, and exchange atoms with bcc Nb and fcc Al. They leave out what the glass itself gained, where undoing the defect shows a gain. If the Nb held all the change, its formal valence would be the charge plus 3. An atom's spin or share is that in its Voronoi cell.", "charges_tried": ["+2", "+1", "0", "−1"], "site": "1 of 6", "place_angstrom": [7.59, 9.87, 10.31], "bonds_of_the_Al_that_was_there_in_r2scan": "O at 1.82, O at 1.82, O at 1.83, O at 1.85, O at 1.92 Å", "the_host_cells_atoms_by_number_of_bonds_in_r2scan": {"Al": {"4": 6, "5": 12, "6": 2}, "O": {"3": 49, "4": 20, "5": 1}, "Zr": {"5": 1, "6": 5, "7": 11, "8": 3}}, "structure_before_relaxing_made_from_the_r2scan_host": {"lattice_angstrom": [[10.687, 0.014, -0.02], [0.013, 10.925, -0.003], [-0.019, -0.003, 10.468]], "positions_angstrom": {"Al1": [6.76, 8.61, 7.38], "Al2": [6.93, 5.65, 7.02], "Al3": [1.57, 10.05, 5.78], "Al4": [-0.47, 3.11, 3.59], "Al5": [4.49, 10.68, 9.73], "Al6": [6.2, 10.56, 2.06], "Al7": [4.22, 9.47, 6.69], "Al8": [9.28, 9.75, 7.52], "Al9": [1.66, 5.19, 5.63], "Al10": [7.29, 9.53, 4.71], "Al11": [4.49, 6.7, 8.56], "Al12": [7.41, 6.09, 4.16], "Al13": [9.52, 4.32, 1.08], "Al14": [3.92, 2.64, 0.07], "Al15": [1.07, 5.98, 2.55], "Al16": [9.47, 0.79, 5.26], "Al17": [6.32, 3.26, 4.87], "Al18": [4.49, 6.58, 5.16], "Al19": [0.92, 8.93, 2.6], "O20": [3.4, 10.61, 5.44], "O21": [5.0, 8.1, 7.64], "O22": [8.96, 2.8, 2.08], "O23": [4.42, 8.3, 1.84], "O24": [9.03, 2.48, 4.87], "O25": [7.28, 6.44, 2.33], "O26": [1.85, 5.67, 0.85], "O27": [8.64, 0.37, 6.73], "O28": [8.76, 5.89, 5.44], "O29": [1.59, 9.46, 4.12], "O30": [7.3, 7.07, 8.02], "O31": [1.84, 4.18, 7.26], "O32": [-0.1, 4.56, 2.58], "O33": [3.35, 9.39, 9.82], "O34": [4.6, 3.74, 5.22], "O35": [5.9, 10.43, 0.28], "O36": [7.5, 9.87, 8.48], "O37": [0.56, 0.66, 5.73], "O38": [7.86, 1.96, 8.69], "O39": [0.34, 3.85, 5.24], "O40": [8.67, 10.65, 4.12], "O41": [4.57, 6.05, 3.49], "O42": [3.37, 0.95, -0.08], "O43": [6.15, 1.55, 5.48], "O44": [7.76, 4.23, 10.83], "O45": [3.23, 2.04, 6.56], "O46": [9.56, 6.17, 0.76], "O47": [4.72, 6.81, 10.28], "O48": [3.39, 5.73, 6.22], "O49": [5.83, 9.82, 3.61], "O50": [10.38, 10.58, 8.75], "O51": [10.85, 1.46, 3.15], "O52": [6.22, 6.38, 5.51], "O53": [2.86, 2.98, 1.46], "O54": [1.32, 1.43, 8.67], "O55": [3.83, 11.28, 2.9], "O56": [-0.14, 3.57, 10.28], "O57": [8.04, 7.96, 3.96], "O58": [2.02, 7.59, 2.29], "O59": [8.65, 0.41, 0.11], "O60": [5.28, 2.63, 3.27], "O61": [5.44, 5.22, 8.05], "O62": [10.5, 7.3, 3.24], "O63": [6.11, 9.84, 6.15], "O64": [4.06, 8.25, 5.14], "O65": [10.73, 9.19, 6.3], "O66": [0.7, 6.62, 6.08], "O67": [2.1, 5.26, 3.86], "O68": [5.67, 2.58, 10.62], "O69": [5.45, 2.52, 7.94], "O70": [8.13, 8.13, -0.07], "O71": [1.08, 8.46, 9.91], "O72": [8.28, 4.87, 8.16], "O73": [7.13, 3.94, 6.31], "O74": [0.46, 0.96, 0.63], "O75": [10.11, 9.51, 1.95], "O76": [4.85, 10.79, 8.02], "O77": [7.09, 1.13, 2.26], "O78": [2.7, 6.63, 8.82], "O79": [5.02, 4.55, 1.55], "O80": [10.09, 2.78, 7.62], "O81": [0.17, 5.92, 8.7], "O82": [8.25, 8.75, 6.21], "O83": [7.69, 9.65, 1.75], "O84": [3.33, 3.76, 9.31], "O85": [1.99, 10.05, 1.59], "O86": [2.6, 2.41, 3.89], "O87": [2.4, 9.23, 7.21], "O88": [7.17, 4.32, 3.7], "O89": [9.74, 8.08, 8.17], "Zr90": [3.94, 3.85, 7.23], "Zr91": [2.01, 1.23, 2.18], "Zr92": [6.78, 3.53, 9.09], "Zr93": [1.47, 4.69, 9.6], "Zr94": [6.59, 0.8, 7.35], "Zr95": [9.14, 0.49, 2.08], "Zr96": [9.2, 3.98, 6.33], "Zr97": [3.71, 4.08, 3.12], "Zr98": [3.67, 9.29, 3.45], "Zr99": [9.92, 1.6, 9.38], "Zr100": [9.8, 7.68, 5.22], "Zr101": [2.82, 7.72, 0.36], "Zr102": [8.96, 6.59, 9.25], "Zr103": [1.26, 2.2, 6.86], "Zr104": [5.43, 6.49, 1.69], "Zr105": [4.16, 1.43, 4.74], "Zr106": [1.51, 10.52, 9.91], "Zr107": [8.81, 7.86, 1.89], "Zr108": [6.8, 3.1, 1.9], "Zr109": [1.06, 7.73, 7.9], "Nb110": [7.59, 9.87, 10.31]}}, "gap_in_hse06_ev": 5.54, "gap_in_r2scan_ev": 4.32, "levels": [{"charges": "+2/+1", "above_valence_edge_in_hse06_ev": 3.57, "below_conduction_edge_in_hse06_ev": 1.97, "above_valence_edge_in_r2scan_ev": 2.77}, {"charges": "+1/0", "above_valence_edge_in_hse06_ev": 4.41, "below_conduction_edge_in_hse06_ev": 1.13, "above_valence_edge_in_r2scan_ev": 3.52}, {"charges": "0/−1", "above_valence_edge_in_hse06_ev": 4.67, "below_conduction_edge_in_hse06_ev": 0.87, "above_valence_edge_in_r2scan_ev": 3.57}], "vertical_levels": [{"from_charge": "+2", "to_charge": "+1", "above_valence_edge_in_hse06_ev": 4.65, "below_conduction_edge_in_hse06_ev": 0.89}, {"from_charge": "+1", "to_charge": "+2", "above_valence_edge_in_hse06_ev": 2.45, "below_conduction_edge_in_hse06_ev": 3.09}, {"from_charge": "0", "to_charge": "+1", "above_valence_edge_in_hse06_ev": 3.35, "below_conduction_edge_in_hse06_ev": 2.2}, {"from_charge": "−1", "to_charge": "0", "above_valence_edge_in_hse06_ev": 3.41, "below_conduction_edge_in_hse06_ev": 2.13}], "u_by_charge_in_hse06_ev": {"+1": 0.84, "0": 0.26}, "states_in_hse06": [{"charge": "+2", "unpaired_electrons": 0, "lowest_of_the_charges_tried_at_fermi_levels": "below 3.57 eV", "formation_energy_in_r2scan_ev": -2.59, "correction_included_in_hse06_ev": 0.83, "bonds_of_the_added_Nb": "O at 1.88, O at 1.90, O at 1.93, O at 2.03, O at 2.04, O at 2.13 Å", "unpaired_electrons_tried_in_either_method": [0], "starts": {"HSE06": 1, "r²SCAN": 7}, "largest_force_ev_per_angstrom": 0.009, "relaxed_positions_of_atoms_that_moved_over_0.15_angstrom": {"Al19": [0.97, 9.15, 2.51], "O22": [8.91, 2.87, 2.22], "O23": [4.05, 8.1, 1.99], "O26": [2.04, 5.57, 0.9], "O33": [3.47, 9.37, 9.91], "O35": [6.03, 10.54, 0.22], "O36": [7.28, 9.81, 8.44], "O42": [3.45, 0.94, -0.25], "O49": [5.86, 9.74, 3.48], "O50": [9.69, 10.43, 9.06], "O54": [1.08, 1.02, 8.42], "O58": [1.42, 7.61, 1.89], "O59": [8.7, 0.81, 0.37], "O62": [10.3, 7.06, 3.38], "O70": [8.51, 8.24, -0.07], "O71": [1.14, 8.62, 9.76], "O74": [0.68, 1.05, 0.48], "O75": [10.06, 9.62, 2.13], "O89": [9.78, 7.98, 8.05], "Zr95": [9.08, 0.62, 2.35], "Zr98": [3.75, 9.4, 3.51], "Zr106": [1.72, 10.57, 9.88], "Zr107": [8.9, 7.81, 2.0], "Nb110": [8.03, 10.05, 10.17]}}, {"charge": "+1", "unpaired_electrons": 1, "carriers": "on or beside the defect", "lowest_of_the_charges_tried_at_fermi_levels": "above 3.57 eV and below 4.41 eV", "formation_energy_in_r2scan_ev": 0.18, "correction_included_in_hse06_ev": 0.3, "bonds_of_the_added_Nb": "O at 1.97, O at 1.99, O at 1.99, O at 2.07, O at 2.13, O at 2.14 Å", "atoms_with_most_spin": [{"atom": "Nb110", "spin": 0.74}], "unpaired_electrons_tried_in_either_method": [1], "starts": {"HSE06": 3, "r²SCAN": 10}, "largest_force_ev_per_angstrom": 0.042, "relaxed_positions_of_atoms_that_moved_over_0.15_angstrom": {"Al1": [6.71, 8.51, 7.26], "Al19": [0.98, 9.12, 2.53], "O22": [8.92, 2.9, 2.23], "O23": [4.13, 8.13, 1.95], "O26": [2.01, 5.57, 0.87], "O36": [7.38, 9.8, 8.31], "O42": [3.44, 0.95, -0.25], "O50": [9.76, 10.49, 9.07], "O54": [1.12, 1.07, 8.43], "O58": [1.55, 7.61, 1.96], "O59": [8.71, 0.9, 0.36], "O62": [10.33, 7.11, 3.34], "O70": [8.29, 8.14, -0.05], "O71": [1.12, 8.59, 9.79], "O74": [0.68, 1.05, 0.51], "O75": [10.09, 9.61, 2.1], "Zr95": [9.1, 0.61, 2.3], "Zr106": [1.68, 10.57, 9.89], "Nb110": [8.0, 10.08, 10.18]}}, {"charge": "0", "unpaired_electrons": 2, "carriers": "on or beside the defect", "lowest_of_the_charges_tried_at_fermi_levels": "above 4.41 eV and below 4.67 eV", "formation_energy_in_r2scan_ev": 3.69, "bonds_of_the_added_Nb": "O at 2.00, O at 2.03, O at 2.09, O at 2.13, O at 2.18, O at 2.41 Å", "atoms_with_most_spin": [{"atom": "Nb110", "spin": 1.43}], "other_minima": [{"uncorrected_energy_over_this_in_hse06_ev": 0.3, "unpaired_electrons": 0}], "unpaired_electrons_tried_in_either_method": [0, 2], "starts": {"HSE06": 2, "r²SCAN": 14}, "largest_force_ev_per_angstrom": 0.031, "relaxed_positions_of_atoms_that_moved_over_0.15_angstrom": {"Al1": [6.73, 8.52, 7.25], "O22": [8.94, 2.92, 2.23], "O36": [7.43, 9.83, 8.25], "O50": [9.99, 10.5, 9.04], "O54": [1.19, 1.17, 8.53], "O59": [8.66, 0.99, 0.34], "O83": [7.79, 9.75, 1.8], "Zr95": [9.15, 0.56, 2.23], "Nb110": [7.9, 10.13, 10.18]}}, {"charge": "−1", "unpaired_electrons": 1, "carriers": "on or beside the defect", "lowest_of_the_charges_tried_at_fermi_levels": "above 4.67 eV", "formation_energy_in_r2scan_ev": 7.27, "correction_included_in_hse06_ev": -0.07, "bonds_of_the_added_Nb": "O at 2.03, O at 2.03, O at 2.07, O at 2.31, O at 2.33, O at 2.38 Å", "atoms_with_most_spin": [{"atom": "Nb110", "spin": 0.72}], "other_minima": [{"uncorrected_energy_over_this_in_hse06_ev": 0.13, "unpaired_electrons": 1}, {"uncorrected_energy_over_this_in_hse06_ev": 0.19, "unpaired_electrons": 3, "carriers": "some trapped elsewhere in the film"}, {"uncorrected_energy_over_this_in_hse06_ev": 0.24, "unpaired_electrons": 1, "carriers": "some trapped elsewhere in the film"}, {"uncorrected_energy_over_this_in_hse06_ev": 0.25, "unpaired_electrons": 3, "carriers": "some trapped elsewhere in the film"}], "unpaired_electrons_tried_in_either_method": [1, 3], "starts": {"HSE06": 5, "r²SCAN": 18}, "largest_force_ev_per_angstrom": 0.035, "relaxed_positions_of_atoms_that_moved_over_0.15_angstrom": {"O22": [8.97, 2.9, 2.22], "O25": [7.43, 6.27, 2.44], "O36": [7.41, 9.78, 8.36], "O41": [4.71, 6.07, 3.45], "O47": [4.6, 6.72, 10.23], "O50": [9.95, 10.41, 9.07], "O54": [1.14, 1.1, 8.52], "O59": [8.69, 0.75, 0.32], "O70": [7.3, 7.55, 0.25], "O74": [0.6, 1.02, 0.58], "O79": [5.22, 4.65, 1.55], "Zr95": [9.16, 0.58, 2.25], "Zr97": [3.84, 4.17, 3.06], "Zr102": [8.8, 6.72, 9.35], "Zr104": [5.69, 6.63, 1.49], "Nb110": [8.1, 9.75, 10.28]}}]}